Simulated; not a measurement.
{"formula": "NaCrVF6", "space_group": "P-31c", "property": "relaxed structure and formation energy", "method": {"name": "r²SCAN+U (U = 1 eV on Cr and 1 eV on V)", "program": "dft", "known_error": "On oxides and halides with a U in our tests, it missed measured formation enthalpies by 0.03 eV per atom and volumes by 1% on average. Its competing phases and elements may have used any of our builds. Put on one zero, their energies agreed within 0.13 meV per atom in nine of ten, but about one magnetic run in fifty ended in another state."}, "notes": ["A learned potential took the relaxation's first steps, and DFT finished it. No distortion of lower symmetry was looked for, except any that an order of spins or orbitals brings, so the crystal may be unstable against one.", "The hull is built from a list of measured and predicted phases of these elements, in the same method. Most of those were relaxed by a learned potential and then loosely by DFT, which in a few left the potential's cell as it was.", "The energies of the metals with a U, and of O₂, F₂ and Cl₂, each have a shift that is fitted to measured formation enthalpies.", "In our tests on fluorides of Cr and Co, the method favoured the metal's higher valence by about 0.2 eV per metal atom, which bears on the energy above the hull.", "The formation energy is relative to bcc Na, Cr's fitted energy, V's fitted energy and F₂'s fitted energy.", "In our tests on five chlorides and bromides, the gap in r²SCAN with a U was up to 1.5 eV too narrow. We have tested no fluoride, whose gap may be several eV too narrow.", "r²SCAN+U can choose the wrong magnetic order, or give one to a crystal that really has none."], "caution": "Some of these results are doubtful; see the notes after them.", "values": {"formation_energy_eV_per_atom": -3.04, "energy_above_hull_meV_per_atom": 14, "band_gap_eV": 1.49, "gap_is_direct": true, "least_direct_gap_eV": 1.49, "density_g_per_cm3": 3.45, "volume_Å3_per_atom": 12.82, "magnetic_order": "ferromagnetic", "kind_of_order_is_decided_in_this_method": false, "net_moment_μB_per_formula_unit": 6.0, "dimensions_of_bonding": 3, "is_polar": false, "nearest_neighbours_Å": {"Cr–F": 1.92, "V–F": 2.08, "Na–F": 2.31}, "neighbours": {"Na": "6 F at 2.31 Å [NaF₆ octahedron]", "Cr": "6 F at 1.92 Å [CrF₆ octahedron, angles 84 to 93°]", "V": "6 F at 2.08 Å [VF₆ octahedron, angles 76 to 97°]", "F": "1 Cr at 1.92 Å, 1 V at 2.08 Å and 1 Na at 2.31 Å"}, "shortest_distances_of_other_pairs_Å": {"Cr–V": 3.07, "Na–Cr": 3.87, "Na–V": 3.87}, "lowest_mixture_of_other_formulas": [{"formula": "NaCrF4", "space_group": "P2_1/c", "share_of_atoms": 0.667, "formation_energy_eV_per_atom": -3.074, "structure_is_from": "the Materials Project"}, {"formula": "VF2", "space_group": "P4_2/mnm", "share_of_atoms": 0.333, "formation_energy_eV_per_atom": -2.998, "structure_is_from": "the Materials Project"}], "energy_above_that_mixture_meV_per_atom": 9}, "structure": {"cell": {"a": 5.311, "c": 9.445}, "sites": [["Na", "2b", 0, 0, 0], ["Cr", "2c", "1/3", "2/3", 0.25], ["V", "2d", "2/3", "1/3", 0.25], ["F", "12i", 0.0231, 0.3685, 0.1399]], "relaxed_in": "r²SCAN+U (U = 1 eV on Cr and 1 eV on V)", "before_relaxation": {"source": "a calculated one from the Alexandria database", "space_group": "P-31c", "cell": {"a": 5.419, "c": 9.695}, "sites": [["Na", "2b", 0, 0, 0], ["Cr", "2c", "1/3", "2/3", 0.25], ["V", "2d", "2/3", "1/3", 0.25], ["F", "12i", 0.0226, 0.3691, 0.1408]]}}, "notes_on_the_results": {"notes": ["Through its 6 F, Na shares corners with 6 Cr and 6 V. Through its 6 F, Cr shares edges with 3 V, and corners with 6 Na. Through its 6 F, V shares edges with 3 Cr, and corners with 6 Na.", "The crystal lies 14 meV per atom above another structure of this formula, one built by analogy with a form of NaMnCrF₆, in space group P321. That structure has a formation energy of −3.054 eV per atom and 12.5 Å³ per atom, and is listed with 27 atoms in its primitive cell. On its own mesh of k-points, that structure's gap is 1.4 eV in r²SCAN+U (a full calculation may find another magnetic order, and a gap that differs by about 1 eV).", "The magnetic order is undecided, since the lowest states are too close to rank with confidence.", "The gap depends on the order: in r²SCAN+U and on the same k-points, another state, with opposed spins and no net moment, has a gap that is 0.05 eV wider.", "Occupations of the d shells' natural orbitals, out of 1 for each spin, with U = 1 eV on Cr and 1 eV on V: Cr, majority 0.98 × 2, 0.97, 0.25 × 2 and minority 0.19 × 2, 0.09 × 2, 0.08; V, majority 0.99 × 3, 0.11 × 2 and minority 0.10 × 2, 0.03 × 3.", "The band gap is direct, at M. Both edges of the gap belong to the majority spin. The valence bands are as high at Γ, to within 0.01 eV. The conduction bands are as low at a point near k = (0.62, −0.29, 0.27), to within 0.01 eV. Here k is in the reciprocal axes of the conventional cell."]}, "run_times": {"relaxation_and_ground_state": ["The learned potential PET-OMat, first guess at the structure, which DFT may not use (18 atoms): 8 s on 4 vCPUs (AMD EPYC).", "r²SCAN+U single point, 9 runs (18 atoms): from 4 s (48 k-points, light settings) to 8 s (48 k-points, spin-polarised, light settings) on 4 vCPUs (AMD EPYC), summing to 59 s.", "r²SCAN+U single point, 14 runs (spin-polarised): from 5 s (36 atoms, 32 k-points, light settings) to 32 s (72 atoms, 12 k-points, light settings) on 16 vCPUs, summing to 3.3 min.", "r²SCAN+U relaxation, 4 runs (spin-polarised): from 11 s (18 atoms, 48 k-points, 6 steps) to 35 s (18 atoms, 48 k-points, 7 steps) on 16 vCPUs, summing to 77 s.", "r²SCAN+U single point with band energies, 2 runs (18 atoms, 192 k-points, spin-polarised): 11 s (bands at 53 k-points) and 23 s (bands at 31 k-points) on 16 vCPUs.", "Together these used 87 vCPU-minutes."]}}